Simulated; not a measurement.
{"formula": "Sr2CuO2Br2", "space_group": "I4/mmm", "property": "lattice thermal conductivity", "of": {"temperature_K": 300}, "method": {"name": "the phonons' Boltzmann equation with three-phonon, four-phonon and isotope scattering but none by spins, and wave-like tunnelling between branches, on forces from r²SCAN+rVV10", "program": "The DFT code, phono3py 4.13 and FourPhonon 1.3, with our own scripts for the force constants", "known_error": "In our test of r²SCAN+rVV10 near 300 K on 14 crystals of layers or chains, and none of molecules, it was typically a factor of 1.4 from the measured value, and mostly too high. None of those was a metal or a magnet, or held hydrogen."}, "notes": ["The crystal is taken as perfectly ordered, and any mixing of its elements on one kind of site, as in a solid solution, would usually lower the conductivity, and greatly if their masses differ widely.", "The conductivity is a mean over directions, for the perfect lattice as it is at 0 K, whether or not that survives to this temperature.", "The force constants were fitted to the forces in 50 randomly displaced supercells, with Born charges found by perturbation theory with PBEsol+U, on the crystal as relaxed in that, with a U of 7 eV on Cu.", "Across weak bonds the value is the least sure: in three layered crystals, other random supercells moved it by 11 to 24%, and the ratio of the best direction to the worst by up to 37%.", "The strongest bonds set the cubic forces' share, which says little of a loosely held atom.", "The carriers' medians are weighted by the heat that each mode carries, and that of the free path needn't be the product of the other two. These medians follow whichever modes still carry the heat, so more scattering can raise them.", "The carriers' speed along a direction is only its part that way, and the figures that name no direction are of the mean.", "Branches are counted from the lowest at each wavevector.", "The phonons' mesh has 1,734 wavevectors, and a listed mode's share of the heat is that of all its equivalent wavevectors together. The modes nearest Γ also stand for the longer waves that the mesh misses, so their shares, and those of the lowest frequencies, depend on the mesh.", "Tunnelling between branches is in the conductivity, and is left out of the shares of the heat and of the medians.", "The heat capacity and the diffusivity too are the vibrations' alone.", "Wavevectors q are in the reciprocal axes of the conventional cell.", "The remaining notes are on the crystal's structure and ground state.", "Without a U, the gap in r²SCAN+rVV10 of a compound with moments on an open d shell can be several times too narrow.", "r²SCAN+rVV10 can choose the wrong magnetic order, or give one to a crystal that really has none."], "values": {"conductivity_W_per_m_K": 4.0, "conductivity_by_axis_W_per_m_K": {"a": 5.5, "b": 5.5, "c": 1.1}, "isotopically_pure_conductivity_W_per_m_K": 4.1, "conductivity_in_100_nm_grains_W_per_m_K": 3.2, "conductivity_by_axis_within_one_100_nm_grain_W_per_m_K": {"a": 4.4, "b": 4.4, "c": 0.86}, "frequency_below_which_heat_is_carried_in_100_nm_grains_cm-1": {"50%": 82, "90%": 243}, "percent_of_heat_by_the_lowest_three_branches_in_100_nm_grains": 53, "lattice_thermal_diffusivity_mm2_per_s": 2.1, "isochoric_heat_capacity_MJ_per_m3_K": 1.94, "heat_carriers": {"median_free_path_nm": 13, "median_speed_km_per_s": 2.3, "median_lifetime_ps": 6.1, "percent_of_heat_capacity_that_carries_half_the_heat": 3.2}, "heat_carriers_along_the_best_direction": {"median_speed_km_per_s": 2.0, "median_lifetime_ps": 6.1, "percent_of_heat_capacity_that_carries_half_the_heat": 2.1}, "heat_carriers_along_the_worst_direction": {"median_speed_km_per_s": 0.96, "median_lifetime_ps": 6.8, "percent_of_heat_capacity_that_carries_half_the_heat": 1.2}, "frequency_below_which_heat_is_carried_cm-1": {"50%": 68, "90%": 213}, "percent_of_heat_by_frequency_cm-1": {"0 to 50": 36, "50 to 100": 34, "100 to 150": 14, "150 to 200": 5, "200 to 250": 4, "250 to 300": 2, "300 to 350": 1, "over 350": 4}, "percent_of_heat_by_branch": {"1": 18, "2": 21, "3": 22, "4": 5, "5": 5, "6": 3, "7 to 21": 25}, "modes_that_carry_the_most_heat": [{"branch": 3, "at": "q = (1/17, 0, 0)", "equivalent_wavevectors": 4, "frequency_cm-1": 25, "speed_km_per_s": 5.0, "lifetime_ps": 56, "percent_of_heat": 4.1}, {"branch": 2, "at": "q = (1/17, 0, 0)", "equivalent_wavevectors": 4, "frequency_cm-1": 18, "speed_km_per_s": 3.5, "lifetime_ps": 80, "percent_of_heat": 2.9}, {"branch": 3, "at": "q = (1/17, 0, 1/3)", "equivalent_wavevectors": 8, "frequency_cm-1": 31, "speed_km_per_s": 4.4, "lifetime_ps": 18, "percent_of_heat": 2.2}, {"branch": 3, "at": "q = (1/17, 1/17, 1/3)", "equivalent_wavevectors": 8, "frequency_cm-1": 42, "speed_km_per_s": 4.8, "lifetime_ps": 12, "percent_of_heat": 1.5}, {"branch": 2, "at": "q = (1/17, 0, 1/3)", "equivalent_wavevectors": 8, "frequency_cm-1": 23, "speed_km_per_s": 3.0, "lifetime_ps": 26, "percent_of_heat": 1.5}, {"branch": 3, "at": "q = (2/17, 1/17, 1/3)", "equivalent_wavevectors": 16, "frequency_cm-1": 60, "speed_km_per_s": 4.3, "lifetime_ps": 8.9, "percent_of_heat": 1.4}, {"branch": 3, "at": "q = (1/17, 1/17, 0)", "equivalent_wavevectors": 4, "frequency_cm-1": 38, "speed_km_per_s": 5.2, "lifetime_ps": 19, "percent_of_heat": 1.4}, {"branch": 1, "at": "q = (1/17, 0, 0)", "equivalent_wavevectors": 4, "frequency_cm-1": 11, "speed_km_per_s": 2.3, "lifetime_ps": 68, "percent_of_heat": 1.1}], "heat_capacity_weighted_anharmonic_linewidth_percent_of_frequency": 2.5, "cubic_forces_at_classical_thermal_displacements_percent_of_harmonic": 18, "four_phonon_percent_of_heat_carrying_phonons_scattering": 7, "tunnelling_percent_of_conductivity": 3}, "structure": {"cell": {"a": 3.97, "c": 17.243}, "sites": [["Sr", "4e", 0, 0, 0.4033], ["Cu", "2a", 0, 0, 0], ["O", "4c", 0, 0.5, 0], ["Br", "4e", 0, 0, 0.1776]], "relaxed_in": "r²SCAN+rVV10", "starting_structure": "a calculated one from the Materials Project"}, "ground_state": {"method": "r²SCAN+rVV10", "program": "dft", "energy_above_hull_meV_per_atom": 0, "magnetic_order": "antiferromagnetic"}, "notes_on_the_results": {"notes": ["The forces are those of the antiferromagnetic state that was calculated, at 0 K. Its spins then have less symmetry than the crystal, so the fit averages the force constants over their domains, and misses the harmonic forces by 0.9%. Heat that the spins carry is left out, and so is their scattering of phonons. That scattering would lower the lattice's part, above all where the spins are disordered. In our test at 300 K, MnF₂, MnO and MnTe, and NiO and Fe₂O₃ with a U, came out at 0.7 to 1.4 times their measured conductivities, but Cr₂O₃ at 3.4 times.", "The conductivity would be 9% higher without four-phonon scattering, and 2% lower in the relaxation-time approximation.", "Our own correction for the longest sound waves, which phono3py's mesh samples poorly, gives 7% of the conductivity.", "The grains' walls are taken to scatter every phonon. The conductivity in grains includes 0.14 W/(m K) of tunnelling, which was calculated again with the walls' scattering added to the modes' widths. The values by axis within one grain include tunnelling.", "Tunnelling isn't calculated again for the mean values without four-phonon scattering and with one isotope of each element, but is held at 0.14 W/(m K).", "By the fitted force constants, the lowest optical mode at Γ is 77 cm⁻¹, moving the atoms mostly perpendicular to c, with 59% of its kinetic energy on Br and 41% on Sr; and the lowest mode of the waves that double the cell, at the zone-boundary point q = (0, 0, 1), is 33 cm⁻¹, with 47% of its kinetic energy on Sr, 26% on Br and 18% on Cu. Under 40 cm⁻¹ the fit can be off by tens of cm⁻¹, and can hide a weak instability. A mode can be low because its atoms are heavy, so these shares needn't show which atom is held most loosely.", "A separate calculation of its harmonic spectrum, by frozen waves, found no imaginary mode at its own wavevectors."]}, "run_times": {"this_property": ["Drawing of randomly displaced supercells: 1 s on 4 vCPUs (AMD EPYC).", "r²SCAN+rVV10 single point, 54 runs (spin-polarised): from 17 s (42 atoms, 2×2×2 k-mesh) to 1.7 min (70 atoms, 12 k-points) on 16 vCPUs (AMD EPYC), summing to 28 min.", "PBEsol+U single point, 5 runs (14 atoms, spin-polarised): from 7 s (24 k-points, light settings) to 22 s (192 k-points) on 4 vCPUs (AMD EPYC), summing to 59 s.", "PBEsol+U search for the lowest filling of the orbitals, 2 runs (14 atoms, 15 k-points, spin-polarised, light settings): 6 s each on 4 vCPUs (AMD EPYC).", "PBEsol+U relaxation, 2 runs (14 atoms, spin-polarised): 14 s (189 k-points, 2 steps) and 17 s (75 k-points, 6 steps) on 16 vCPUs (AMD EPYC).", "PBEsol+U single point with band energies, 2 runs (14 atoms, 189 k-points, spin-polarised): 14 s (bands at 35 k-points) and 21 s (bands at 101 k-points) on 16 vCPUs (AMD EPYC).", "PBEsol+U DFPT permittivity and Born charges with their ground state (14 atoms, 120 k-points, 640-point k-mesh for the field's response in a reduced basis, spin-polarised): 6.5 min on 16 vCPUs (AMD EPYC).", "phono3py and FourPhonon, phonon Boltzmann transport with three-phonon scattering and randomly sampled four-phonon processes, after a fit of force constants to given forces (7 atoms, 1,734 three-phonon q-points): 2.6 min on 16 vCPUs (Intel Xeon).", "Together these used 10 vCPU-hours."]}}